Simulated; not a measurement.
{"formula": "Rb2Cu3Br8", "space_group": "P-1", "property": "effective masses", "method": {"name": "r²SCAN+rVV10 without spin–orbit coupling or phonons, as the bare bands' conductivity masses, averaged over each edge's carriers at 300 K", "program": "The DFT code and BoltzTraP2 26.3.1"}, "notes": ["A carrier's mass is the harmonic mean over directions.", "The distance to the next band is the least at one k-point, among the states within 0.1 eV of the edge.", "The moments are held in their order, which a real crystal may have lost at 300 K. Another order, even of nearly the same energy, can halve or double a heavy mass.", "Values are capped at 50 mₑ. A heavier mass is only rough, and the interpolation's noise can make it far too light.", "The remaining notes are on the crystal's structure and ground state.", "Without a U, the gap in r²SCAN+rVV10 of a compound with moments on an open d shell can be several times too narrow.", "r²SCAN+rVV10 can choose the wrong magnetic order, or give one to a crystal that really has none."], "caution": "Some of these results are doubtful; see the notes after them.", "structure": {"cell": {"a": 7.145, "b": 7.967, "c": 8.09, "alpha": 67.79, "beta": 64.87, "gamma": 83.25}, "sites": [["Rb", "2i", 0.2017, 0.7224, 0.5342], ["Cu", "1a", 0, 0, 0], ["Cu", "2i", 0.4346, 0.739, 0.9687], ["Br", "2i", 0.06, 0.6898, 0.1733], ["Br", "2i", 0.2237, 0.1261, 0.1765], ["Br", "2i", 0.3289, 0.9956, 0.7348], ["Br", "2i", 0.4942, 0.4918, 0.2315]], "relaxed_in": "r²SCAN+rVV10", "starting_structure": "a calculated one from the Alexandria database"}, "values": {"electron_mass_mₑ": 7.2, "electron_masses_by_direction_mₑ": {"at 4° from a": 2.7, "at 15° from the normal to the ab plane": 38, "at 15° from b": 45}, "electron_density_of_states_mass_mₑ": 6.9, "effective_density_of_conduction_states_at_300_K_per_cm3": 4.6e+20, "distance_to_the_next_conduction_band_of_its_spin_eV": 0.0, "hole_mass_mₑ": 3.5, "hole_masses_by_direction_mₑ": {"at 10° from a": 1.4, "at 3° from b": 7.2, "normal to the ab plane": "over 50"}, "hole_density_of_states_mass_mₑ": 4.0, "effective_density_of_valence_states_at_300_K_per_cm3": 2e+20, "distance_to_the_next_valence_band_of_its_spin_eV": 0.05}, "ground_state": {"method": "r²SCAN+rVV10", "program": "dft", "energy_above_hull_meV_per_atom": 33, "magnetic_order": "antiferromagnetic"}, "notes_on_the_results": {"notes": ["Holes: 1.43 mₑ at 10° from a, 7.25 at 3° from b and 140 normal to the ab plane, with a harmonic mean of 3.54. Their density-of-states mass, with all bands and valleys, is 4.01 mₑ. At the edge's own wavevector, the next band of its spin lies 0.18 eV lower. Among the states within 0.1 eV of the edge, that vertical distance falls to about 0.05 eV.", "The gap of these bands, 0.67 eV, is well under HSE06's, 1.96, but HSE06 can overstate the gaps of such compounds, so either may be the nearer.", "The magnetic cell is twice as large as the crystal's primitive cell. That folds the bands, so the next band can be the same one, brought from another wavevector.", "The remaining notes are on the crystal's structure and ground state.", "The crystal's relaxation began in space group C2/m with 13 atoms in the primitive cell, and didn't keep that symmetry."], "on_the_method": {"known_error": "We have no test on magnets or on bands as narrow as its electrons' and holes', whose masses depend strongly on the functional, and whose real carriers often hop as small polarons."}}, "run_times": {"this_property": ["r²SCAN+rVV10 single point with band energies, 9 runs (26 atoms, 60 k-points, spin-polarised): from 33 s (bands at 1 k-point) to 5.4 min (bands at 42 k-points) on 16 vCPUs (Intel Xeon), summing to 25 min.", "BoltzTraP2, band interpolation and Boltzmann transport (26 atoms, 18 bands, 501 irreducible k-points): 8 s on 4 vCPUs (AMD EPYC).", "Together these used 6.6 vCPU-hours."]}}